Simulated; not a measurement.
{"formula": "NaIn2PaSe4", "space_group": "P2/m", "property": "electric field gradients and quadrupole couplings", "method": {"name": "r²SCAN+rVV10", "program": "dft", "known_error": "In our tests on 74 crystals, 83 quadrupole couplings of various elements lay typically 10% from the measured ones, and within 25% four times in five, though small ones can be far off."}, "notes": ["The gradients are for atoms at rest. Vzz is the tensor's principal value of largest size. A coupling is the size of eQVzz/h, for the isotope's tabulated quadrupole moment Q (Stone, IAEA, INDC(NDS)-0833, 2021). A site's number counts its element's sites in the structure's order.", "Spin–orbit coupling is left out, which can move the gradients at and beside In and Pa. In our tests it moved some heavy elements' by next to nothing, and Bi's in Bi₂Se₃ by over half.", "The remaining notes are on the crystal's structure and ground state.", "Few compounds of Pa have been made, so a missing competing phase is likelier than usual.", "The ground state's two gaps alone don't show whether spin–orbit coupling has inverted the bands.", "With spin–orbit coupling a gap in r²SCAN+rVV10 is usually too narrow, unless the bands are inverted, so it needn't be nearer the real one than the gap without."], "caution": "Some of these results are doubtful; see the notes after them.", "structure": {"cell": {"a": 7.081, "b": 4.188, "c": 7.895, "beta": 106.9}, "sites": [["Na", "1a", 0, 0, 0], ["In", "1f", 0, 0.5, 0.5], ["In", "1g", 0.5, 0, 0.5], ["Pa", "1e", 0.5, 0.5, 0], ["Se", "2m", 0.2794, 0, 0.7886], ["Se", "2n", 0.2689, 0.5, 0.2181]], "relaxed_in": "r²SCAN+rVV10", "starting_structure": "a calculated one from the Alexandria database"}, "values": {"sites": {"Na": {"Vzz_1e21_V_per_m2": -0.26, "asymmetry": 0.4, "isotope": "23Na", "quadrupole_coupling_size_MHz": 0.651, "highest_NQR_line_MHz": 0.334}, "In1": {"Vzz_1e21_V_per_m2": -2.4, "asymmetry": 0.6, "Vzz_axis": "at 66° to its shortest bond (to Se)", "isotope": "115In", "quadrupole_coupling_size_MHz": 44.9, "highest_NQR_line_MHz": 7.26}, "In2": {"Vzz_1e21_V_per_m2": -1.82, "asymmetry": 0.33, "Vzz_axis": "at 54° to its shortest bond (to Se)", "isotope": "115In", "quadrupole_coupling_size_MHz": 34.1, "highest_NQR_line_MHz": 5.63}, "Pa": {"Vzz_1e21_V_per_m2": null}, "Se1": {"Vzz_1e21_V_per_m2": 4.91, "asymmetry": 0.69}, "Se2": {"Vzz_1e21_V_per_m2": 5.18, "asymmetry": 0.76}}}, "ground_state": {"method": "r²SCAN+rVV10", "program": "dft", "energy_above_hull_meV_per_atom": 102, "magnetic_order": "none"}, "notes_on_the_results": {"notes": ["In 10²¹ V/m², Vzz comes out as −26.2 (asymmetry 0.85) at Pa. That isn't given as a value, since the f shell may be partly filled, and this calculation can't be relied on for which of its orbitals are filled.", "By Löwdin's projections, In1's p orbital along the axis of Vzz holds 0.35 electrons, and the two across it 0.30 each on average; In2's p orbital along the axis of Vzz holds 0.39 electrons, and the two across it 0.36 each on average. These counts move charge from anions to cations, so they compare only between sites with like neighbours, and to about 0.03 electron. In our tests an imbalance of under 0.2 electron followed the gradient poorly.", "Where the asymmetry is near 1, Vzz's sign and axis say little.", "The remaining notes are on the crystal's structure and ground state.", "In r²SCAN+rVV10, a gap as narrow as this crystal's is often half the real one, or less."]}, "run_times": {"this_property": ["r²SCAN+rVV10 single point with electric field gradients (8 atoms, 168 k-points): 29 s on 4 vCPUs (Intel Xeon).", "r²SCAN+rVV10 single point (8 atoms, 168 k-points): 39 s on 4 vCPUs (Intel Xeon).", "Together these used 4.5 vCPU-minutes."]}}